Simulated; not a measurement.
{"formula": "La4YBi5", "space_group": "I4/m", "property": "optical response and colour of a metal", "method": {"name": "r²SCAN+rVV10", "program": "dft", "known_error": "In our tests on 21 metals, its reflectance near 633 nm missed the measured one by 4 percentage points in the median, but by 19 to 28 in copper, TiN and AuAl₂, and in an earlier test by 38 in VN."}, "notes": ["The spectrum is that of independent particles, without local fields or spin–orbit coupling. The free electrons' damping isn't calculated, but taken as 0.1 eV. The transitions between bands are smeared by 0.1 eV, and their lifetimes, which would smooth peaks and dips, are left out.", "A reflectance is a flat surface's at normal incidence, and the colour is that of its mirror reflection in daylight. They and ε are means over polarisations. The film is free-standing and has that mean ε, and the sunlight is AM1.5G. The sphere is far smaller than the wavelength, and a value for a range is a mean over photon energy. The dip is the lowest clear local minimum from 390 to 750 nm, and its place is only rough.", "r²SCAN+rVV10 misplaces the f levels of La, so the transitions from or to them are unreliable."], "caution": "Some of these results are doubtful; see the notes after them.", "structure": {"cell": {"a": 10.371, "c": 6.57}, "sites": [["La", "8h", 0.1999, 0.4025, 0], ["Y", "2a", 0, 0, 0], ["Bi", "2b", 0, 0, 0.5], ["Bi", "8h", 0.0983, 0.7067, 0]], "relaxed_in": "r²SCAN+rVV10", "starting_structure": "a calculated one from the Alexandria database"}, "values": {"unscreened_plasma_energy_of_free_electrons_eV": null, "polarisation_of_plasmon_and_onset": "none, as they are those of the mean ε", "lowest_plasmon_eV": null, "interband_onset_eV": null, "reflectance_percent": {"450 nm": 40, "550 nm": 39, "633 nm": 38, "650 nm": 38}, "permittivity_at_633_nm": {"ε1": 10, "ε2": 10}, "dip_in_reflectance": {"wavelength_nm": 660, "reflectance_percent": 38}, "interband_ε2": {"0.5 eV": 2.5, "0.75 eV": 11, "1 eV": 12, "1.25 eV": 14, "1.5 eV": 12, "2 eV": 11, "3 eV": 13, "5 eV": 10}, "colour_CIELAB": {"L*": 69, "a*": 0, "b*": -1, "C*": 1}, "sunlight_absorbed_by_an_opaque_piece_percent": 60, "daylight_through_a_10_nm_film_percent": 35, "width_of_hyperbolic_range_eV": 0.0, "absorption_of_a_small_sphere_in_water_um2_per_um3": {"400 to 700 nm": 11, "700 to 1350 nm": 4.5}, "mean_interband_ε2_from_800_to_2500_nm": 11}, "ground_state": {"method": "r²SCAN+rVV10", "program": "dft", "energy_above_hull_meV_per_atom": 11, "magnetic_order": "none"}, "notes_on_the_results": {"notes": ["In this method it is a semimetal, whose few free carriers depend on how the Fermi level is smeared. Their plasma energy comes out about 1.3 eV, which is too rough to count as a value, and the plasmon gets none either.", "Up to 8 eV, the mean ε₂ of the transitions between bands has local peaks of 14 at 1.2 eV, 14 at 3.5 eV and 12 at 4.6 eV. It is already over 1 at 0.3 eV, the lowest energy that is looked at, so no onset is given.", "The absorption of a small sphere of it in water has no strong, clear peak between 0.5 and 5 eV, but rises to 50 μm² per μm³ by 5 eV. The sphere's plasmon needs ε₁ near −3.5 and a small ε₂.", "The remaining notes are on the crystal's structure and ground state.", "Spin–orbit coupling takes the ground state's density of states at the Fermi level from 0.09 to 0.17 per eV per atom."]}, "run_times": {"this_property": ["r²SCAN+rVV10 single point with independent-particle optics (10 atoms, 180 k-points, 90-point k-mesh for the optics, 213 bands, k·p interpolation between the k-points): 2.1 min on 4 vCPUs (AMD EPYC)."]}}